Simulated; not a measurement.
{"fragment": "C2H5", "formula": "C2H5", "covered_by": "dmbd*, 2 in the cell, or 1.3 a nm²", "abbreviations": {"dmbd": "2,3-dimethylbutadiene, C6H10"}, "face": "Ru(0001)", "about": "Part of a network of reactions for the thermal atomic layer deposition of Ru on itself. The slab was cut from the crystal at rev-vdW-DF2's lattice (a = 2.711, c = 4.276 Å), and is 6.4 Å thick, with its lowest 50% of atoms held. In rev-vdW-DF2's tests of this slab with Cl, CO and an adatom, a finer k-mesh than the energies' moved an energy of adsorption by up to 0.01 eV (0.5%), a wider cell (where the site was the same) by 0.01 eV (0.6%), and more held layers by 0.07 eV (3.3%), where the percentages are of those energies' mean size.", "method": "Plane-wave PAW DFT in our DFT code. rev-vdW-DF2 made the structures and vibrations, from starts that learned potentials proposed, and r²SCAN+rVV10, optB88-vdW and RPBE are single points on those structures. optB88-vdW is close kin to rev-vdW-DF2, so their agreement shows little. RPBE has no dispersion, so it binds large fragments too weakly, to the slab and to each other. A star marks what is adsorbed. Energies are electronic, with no zero-point energy unless they say so. PET-MAD ran with D3 dispersion. The slab is Ru100, with its lowest 50 atoms held, in a cell of 1.59 nm² by 25 Å, with a dipole correction. Its k-mesh is 2×2 shifted for structures and 3×3 shifted for energies, which are extrapolated from a Gaussian smearing of 0.2 eV. Each energy had a search for lower electronic states. rev-vdW-DF2's also tested for a magnet, and the other methods have spin only where it found one. In a bond or a structure the slab's atoms are marked (s) and the layer's (l), and z is from the slab's highest atom under the layer alone. Atoms count as bonded within 1.22 times the sum of their covalent radii plus 0.1 Å, and hollows of different stacking aren't told apart. Wavenumbers are with the slab held still, so by the reduced mass the stretch of a bond to one of its atoms is too low, by up to about half where that atom is much the lighter. The layer is held still too, so the stretch of a heavy atom's bond to one of its light atoms can be several times too low. The layer's copies are spectators, and whatever the equation names is added to them. Every structure has that same count, which stay whole on the slab but are arranged anew, and its energy is taken against the layer alone, as its own search arranged it, which needn't be the lowest way. What is added can squeeze the spectators into the rest of a small cell, which can cost more than on a wide face at this coverage. Only a metal atom that is added, bare or in a complex, may bond to spectators, and not if one of its ligands is their like. Any other bond to one counts as another species, and so as another step. Whether such a layer would form, or last at a process's temperature, isn't tested here.", "the_layer_alone_in_rev-vdW-DF2": {"copies_by_their_bonds": {"C to 1 Ru (×2); C to 2 Ru; C to 3 Ru; H to 1 Ru (×2)": 1, "C to 1 Ru (×3); C to 3 Ru": 1}}, "known_errors": ["Against 9 binding energies of H, O and small molecules on Ru, Rh and Ir, derived from measurements, the mean absolute error was 0.33 eV (29% of the mean size) in rev-vdW-DF2, 0.49 (43%) in r²SCAN+rVV10, 0.33 (29%) in optB88-vdW and 0.29 (25%) in RPBE. In rev-vdW-DF2, all of them were too strong. RPBE's error is mostly that of NH₃ and two alkanes, which it binds too weakly or not at all. In rev-vdW-DF2, 7 differences between them of over 0.2 eV (0.61 on average) were 25% off, and 100% had the right sign. So rev-vdW-DF2 missed our pass mark (0.2 eV and 25%, with differences under 50% off and 85% right in sign). Trends between faces are barely tested. No measured case had a halogen, a precursor or a large ligand, or was on Mo or a compound.", "That check is of clean faces. Among spectators only two values were checked, water's binding among O on Ru and CO's barrier to burning among O on Rh (with 0.44 of a layer, against the measured 0.5), and the mean absolute error was 0.18 eV (20% of the mean size) in rev-vdW-DF2, 0.33 (37%) in r²SCAN+rVV10, 0.18 (21%) in optB88-vdW and 0.27 (30%) in RPBE. These are too few for a pass.", "A lower arrangement may exist. A fragment that is no step's reactant has seldom had such a start.", "Of 161 random states and tops on covered faces, a search twice as long from another seed found one lower by over 0.1 eV for 29 (18%), by 1.12 eV at most, and only a higher one for 25. It found one for 1 of the 2 that had none.", "In 14 random cases with no spin in the narrower cells, VASP's r²SCAN+rVV10 gave the saddles' heights over their two ends within 0.008 eV of this program's on average (1.0% of their mean size), and 0.04 eV at worst."], "search": "The learned potential PET-MAD relaxed 73 starts, and then 32 changes to the lowest. Some were set aside, as a spectator broke up (6 starts); it broke up (4 starts); it bonded to a spectator (1 start). Another learned potential relaxed the lowest again. DFT relaxed 4 of the proposed structures.", "reaction": "2 CH4(g) → C2H5* + 1.5 H2(g)", "its_energy_eV": {"covered": {"rev-vdW-DF2": 0.91, "r²SCAN+rVV10": 0.92, "optB88-vdW": 0.96, "RPBE": 1.82, "range": "0.91 eV, 79% of their mean size (0.05 eV without RPBE)", "signs": "agree"}, "clean": {"rev-vdW-DF2": 0.74, "r²SCAN+rVV10": 0.72, "optB88-vdW": 0.82, "RPBE": 1.64}}, "rise_from_the_clean_face_eV": {"rev-vdW-DF2": 0.17, "r²SCAN+rVV10": 0.2, "optB88-vdW": 0.14, "RPBE": 0.18, "range": "0.06 eV, 35% of their mean size (0.06 eV without RPBE)", "signs": "agree"}, "in_rev-vdW-DF2": {"bonded": "C to 3 Ru; H to 1 Ru (×2)", "bonded_on_the_clean_face": "C to 3 Ru; H to 1 Ru (×2)", "bonds_to_the_slab_Å": {"C1–Ru(s)": [2.18, 2.39, 2.39], "H2–Ru(s)": [1.97], "H3–Ru(s)": [1.97]}, "own_bonds_Å": {"C1–H2": 1.16, "C1–H3": 1.16, "C1–C4": 1.54, "C4–H5": 1.1, "C4–H6": 1.1, "C4–H7": 1.1}, "bader_charge_e": -0.31, "bader_charges_e": {"C1": -0.3, "H2": -0.03, "H3": -0.03, "C4": 0.04, "H5": 0.01, "H6": -0.01, "H7": 0.0}, "work_function_eV": {"the_layer_alone": 4.05, "with_it": 3.87}, "wavenumbers_cm-1": "78 121 196 200 301 338 590 945 962 970 1162 1319 1335 1345 1424 1428 2328 2343 2905 2976 3006", "to_the_nearest_spectators_Å": ["H7–H(l) 2.75", "H5–H(l) 3.23"], "structure_Å": "C1 0.00 0.00 1.64; H2 0.89 0.72 1.80; H3 -0.90 0.71 1.80; C4 0.01 -0.89 2.90; H5 -0.86 -1.56 2.91; H6 -0.01 -0.27 3.82; H7 0.91 -1.51 2.92; Ru(s) 1.36 0.91 -0.10; Ru(s) 0.00 -1.36 -0.06; Ru(s) -1.37 0.91 -0.10; H(l) 1.67 -3.93 1.85; H(l) -4.06 -1.10 2.95"}, "notes": ["Some of the clean face's values are from a cell of another width."], "run_times": ["a search for a fragment's layers with the learned potential PET-MAD (212 atoms): 4,407 s on 16 vCPUs (AMD EPYC).", "anneals by molecular dynamics, and relaxations with a learned potential, and not DFT (132 atoms): 113 s on one shared H100.", "relaxations with a learned potential, and not DFT, 2 runs (132 to 139 atoms): 1 to 2 s each on one shared H100.", "rev-vdW-DF2 relaxation of a slab in our DFT code, 8 runs (132 to 139 atoms): 158 to 678 s each on 16 vCPUs (AMD EPYC, Intel Xeon).", "a run of our DFT code that needed more memory (132 atoms): 815 s on 16 vCPUs (AMD EPYC).", "rev-vdW-DF2 single point on a slab in our DFT code, with a search for lower electronic states (132 atoms): 463 s on 32 vCPUs (AMD EPYC).", "a search for a fragment's poses with the learned potential PET-MAD (107 atoms): 191 s on 16 vCPUs (AMD EPYC).", "a search for a fragment's poses among spectators with the learned potential PET-MAD (139 atoms): 597 s on 16 vCPUs (AMD EPYC).", "r²SCAN+rVV10 single point on a slab in our DFT code, with a search for lower electronic states, 2 runs (132 to 139 atoms): 349 to 711 s each on 16 vCPUs (AMD EPYC, Intel Xeon).", "optB88-vdW single point on a slab in our DFT code, with a search for lower electronic states, 2 runs (132 to 139 atoms): 102 to 417 s each on 16 vCPUs (AMD EPYC, Intel Xeon).", "RPBE single point on a slab in our DFT code, with a search for lower electronic states, 2 runs (132 to 139 atoms): 88 to 103 s each on 16 vCPUs (AMD EPYC).", "rev-vdW-DF2 single point on a slab in our DFT code, with a search for lower electronic states, 3 runs (132 to 139 atoms): 83 to 1,584 s each on 16 vCPUs (AMD EPYC, Intel Xeon).", "rev-vdW-DF2 force constants of an adsorbate by finite differences in our DFT code, 2 runs (139 atoms): 656 to 3,787 s each on 16 vCPUs (AMD EPYC, Intel Xeon)."]}